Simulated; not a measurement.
{"formula": "Mn2TiGa", "space_group": "P4/mmm", "property": "plasma frequency and Fermi velocity", "method": {"name": "r²SCAN", "program": "The DFT code and BoltzTraP2 26.3.1", "known_error": "In our tests on 28 metals, its plasma frequencies missed the measured ones by 13% in the median and were mostly too high, most of all in the magnets Fe and FeSn, at 1.7 and 2.6 times the measured."}, "notes": ["BoltzTraP2 interpolated the bands from 336 irreducible k-points. The sums over the Fermi surface are at 300 K, without spin–orbit coupling. The plasma frequency is Drude's, unscreened. All electrons are taken to have one mean free path λ, which isn't calculated. Correlations that make electrons heavier are left out.", "These are the figures of the magnetic order that is given, and can change much with that order.", "The remaining notes are on the crystal's structure and ground state.", "r²SCAN can give a metal moments that are too large, or that the real one lacks, and can choose the wrong order."], "structure": {"cell": {"a": 4.046, "c": 3.321}, "sites": [["Mn", "2e", 0, 0.5, 0.5], ["Ti", "1a", 0, 0, 0], ["Ga", "1c", 0.5, 0.5, 0]], "relaxed_in": "r²SCAN", "starting_structure": "a calculated one from the Open Quantum Materials Database"}, "values": {"plasma_frequency_eV": 3.4, "rms_fermi_velocity_1e5_m_per_s": 3.83, "resistivity_times_mean_free_path_1e-16_ohm_m2": 17.4, "lowest_plasma_frequency_eV": 2.7, "highest_plasma_frequency_eV": 4.48, "resistivity_times_mean_free_path_along_best_axis_1e-16_ohm_m2": 10.9, "resistivity_times_mean_free_path_along_worst_axis_1e-16_ohm_m2": 24.6, "spin_polarisation_of_current_percent": 13}, "ground_state": {"method": "r²SCAN", "program": "dft", "energy_above_hull_meV_per_atom": 10, "magnetic_order": "ferrimagnetic"}, "notes_on_the_results": {"notes": ["The plasma frequency is 2.70 eV in the ab plane and 4.48 along c, with a root mean square of 3.40.", "The resistivity times λ is 24.6 × 10⁻¹⁶ Ω m² in the ab plane and 10.9 along c, with a harmonic mean of 17.4.", "The mean plasma frequency is 2.55 eV for the majority spin and 2.24 eV for the minority spin, which add in squares. In these sums the two spins have 0.16 and 0.25 states per eV and atom, with root-mean-square velocities of 4.64 and 3.22 × 10⁵ m/s. With one relaxation time, the current's spin polarisation is 13%, in favour of the majority spin."]}, "run_times": {"this_property": ["r²SCAN single point with band energies (4 atoms, 3,744 k-points, bands at 135 k-points, spin-polarised): 28 s on 4 vCPUs (AMD EPYC).", "r²SCAN single point with band energies, 2 runs (4 atoms, 3,744 k-points, spin-polarised): 12 s (bands at 336 k-points) and 14 s (bands at 320 k-points) on 16 vCPUs (AMD EPYC).", "BoltzTraP2, band interpolation and Boltzmann transport, 2 runs (4 atoms, 10 bands): 11 s (135 irreducible k-points) and 12 s (336 irreducible k-points) on 4 vCPUs (AMD EPYC).", "Together these used 10 vCPU-minutes."]}}